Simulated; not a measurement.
{"formula": "CuC2O4·3H2O", "space_group": "Pcca", "property": "electric field gradients and quadrupole couplings", "method": {"name": "r²SCAN+U+rVV10 (U = 3 eV on Cu)", "program": "dft", "known_error": "In our tests on 74 crystals, none a known magnet or with a U, 83 quadrupole couplings lay typically 10% from the measured ones, but small ones can be far off, and in four salts with nearly degenerate d orbitals Fe's Mössbauer splittings were mostly 1.6 to 3 times too large."}, "notes": ["The gradients are for atoms at rest. Vzz is the tensor's principal value of largest size. A coupling is the size of eQVzz/h, for the isotope's tabulated quadrupole moment Q (Stone, IAEA, INDC(NDS)-0833, 2021). A site's number counts its element's sites in the structure's order.", "The gradients are those of the magnetic state, whose order, uneven filling of the orbitals or slight distortion can give a site a gradient or an asymmetry that the structure's symmetry forbids. Where it makes a site's atoms differ, the largest is given. An NQR line leaves out the hyperfine field of that order, which would split it.", "Our tests had no ²H. Where water or a CH₃, NH₃ or NH₄ group turns, a measured coupling is an average, and can be far smaller.", "The remaining notes are on the crystal's structure and ground state.", "In our tests on ten oxides and oxychlorides of divalent Cu, the gap in r²SCAN with a U missed measured ones by 0.4 eV on average, and was from 1.0 too narrow to 0.4 too wide.", "r²SCAN+U+rVV10 can choose the wrong magnetic order, or give one to a crystal that really has none."], "caution": "Some of these results are doubtful; see the notes after them.", "values": {"sites": {"Cu": {"Vzz_1e21_V_per_m2": -23.4, "asymmetry": 0.0, "Vzz_axis": "at 87° to its shortest bond (to O)", "isotope": "63Cu", "quadrupole_coupling_size_MHz": 124, "highest_NQR_line_MHz": 62.1}, "H1": {"Vzz_1e21_V_per_m2": 3.15, "asymmetry": 0.1, "isotope": "2H", "quadrupole_coupling_size_MHz": 0.218, "highest_NQR_line_MHz": 0.169}, "H2": {"Vzz_1e21_V_per_m2": 2.74, "asymmetry": 0.15, "isotope": "2H", "quadrupole_coupling_size_MHz": 0.19, "highest_NQR_line_MHz": 0.149}, "H3": {"Vzz_1e21_V_per_m2": 3.48, "asymmetry": 0.12, "isotope": "2H", "quadrupole_coupling_size_MHz": 0.241, "highest_NQR_line_MHz": 0.188}, "C": {"Vzz_1e21_V_per_m2": 3.82, "asymmetry": 0.35}, "O1": {"Vzz_1e21_V_per_m2": -11.2, "asymmetry": 0.81, "isotope": "17O", "quadrupole_coupling_size_MHz": 6.95, "highest_NQR_line_MHz": 1.9}, "O2": {"Vzz_1e21_V_per_m2": -11.8, "asymmetry": 0.45, "isotope": "17O", "quadrupole_coupling_size_MHz": 7.33, "highest_NQR_line_MHz": 2.12}, "O3": {"Vzz_1e21_V_per_m2": 9.8, "asymmetry": 0.96, "isotope": "17O", "quadrupole_coupling_size_MHz": 6.06, "highest_NQR_line_MHz": 1.61}, "O4": {"Vzz_1e21_V_per_m2": -13.1, "asymmetry": 0.6, "isotope": "17O", "quadrupole_coupling_size_MHz": 8.11, "highest_NQR_line_MHz": 2.29}}}, "structure": {"cell": {"a": 9.482, "b": 6.522, "c": 9.855}, "sites": [["Cu", "4d", 0.25, 0, 0.1479], ["H", "8f", 0.0208, 0.4294, 0.1753], ["H", "8f", 0.118, 0.2977, 0.7747], ["H", "8f", 0.2622, 0.1989, 0.3699], ["C", "8f", 0.0238, 0.1068, 0.475], ["O", "4c", 0, 0.5257, 0.25], ["O", "8f", 0.0594, 0.2042, 0.0977], ["O", "8f", 0.1449, 0.1684, 0.5119], ["O", "8f", 0.1722, 0.1706, 0.7955]], "relaxed_in": "r²SCAN+U+rVV10 (U = 3 eV on Cu)", "starting_structure": "a measured one from the Crystallography Open Database"}, "ground_state": {"method": "r²SCAN+U+rVV10", "program": "dft", "energy_above_hull_meV_per_atom": 49, "magnetic_order": "ferromagnetic", "kind_of_order_is_decided_in_this_method": false}, "notes_on_the_results": {"notes": ["Among the atoms of Cu, Vzz lies along 2 different directions.", "By Löwdin's projections, Cu's d orbitals hold 9.22 electrons, and dxy + dx²−y² − (dxz + dyz)/2 − dz² is −0.73, with z along the axis of Vzz. These counts move charge from anions to cations, so they compare only between sites with like neighbours, and to about 0.03 electron. A positive imbalance makes Vzz more positive, but uneven p orbitals, which aren't counted, often outweigh it.", "Where the asymmetry is near 1, Vzz's sign and axis say little.", "The remaining notes are on the crystal's structure and ground state.", "Its volume ends 10% smaller and its cell's c ends 6% shorter than in the measured structure from which it began. The calculation leaves out thermal and zero-point expansion.", "The lowest calculated mixture of competing phases rests on the fitted energy of Cu, with which that metal's compounds are usually off by 0.1 eV for each of its atoms, and seldom by over 0.3. Alloys and other metal-rich compounds of Cu are left out in r²SCAN+U+rVV10, and one of them might lower the mixture.", "The magnetic order is undecided, since the lowest states are too close to rank with confidence.", "The electrons with a U may settle in several states, and this is the lowest that a search found in this cell."]}, "run_times": {"this_property": ["r²SCAN+U+rVV10 single point with electric field gradients (64 atoms, 64 k-points, spin-polarised): 82 s on 16 vCPUs (AMD EPYC).", "r²SCAN+U+rVV10 single point (64 atoms, 64 k-points, spin-polarised): 1.8 min on 16 vCPUs (AMD EPYC).", "Together these used 51 vCPU-minutes."]}}